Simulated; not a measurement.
{"formula": "BaSnO3", "space_group": "Pnma", "property": "Mössbauer parameters", "of": {"nucleus": "119Sn"}, "method": {"name": "r²SCAN", "program": "dft", "known_error": "In our tests its isomer shifts missed 27 measured ones by 0.12 mm/s on average, and its splittings were typically a quarter off, and too large for tin(II)."}, "notes": ["The parameters are for atoms at rest. Velocities are for the γ ray of 23.87 keV. The splitting has the sign of eQVzz, for the excited level's tabulated quadrupole moment Q of −132 mb (Stone, IAEA, INDC(NDS)-0833, 2021).", "The isomer shift is against CaSnO₃ or SnO₂, from the density at the nucleus by a straight line that is fitted to the measured shifts of 27 sites. How well it ranks similar crystals hasn't been tested.", "Spin–orbit coupling is left out, which can move the gradients at and beside Sn. In our tests it moved some heavy elements' by next to nothing, and Bi's in Bi₂Se₃ by over half.", "The remaining notes are on the crystal's structure and ground state.", "The gap in r²SCAN is typically 20 to 30% too narrow, by our tests."], "structure": {"cell": {"a": 13.733, "b": 4.203, "c": 6.334}, "sites": [["Ba", "4c", 0.1388, 0.25, 0.0874], ["Sn", "4c", 0.4144, 0.25, 0.0698], ["O", "4c", 0.057, 0.25, 0.5278], ["O", "4c", 0.3081, 0.25, 0.869], ["O", "4c", 0.4193, 0.25, 0.3737]], "relaxed_in": "r²SCAN", "starting_structure": "a calculated one from the Alexandria database"}, "values": {"sites": {"Sn": {"isomer_shift_mm_per_s": 0.54, "quadrupole_splitting_mm_per_s": 1.91, "Vzz_1e21_V_per_m2": -21.9, "asymmetry": 0.56, "Vzz_axis": "at 27° to its shortest bond (to O)"}}}, "ground_state": {"method": "r²SCAN", "program": "dft", "energy_above_hull_meV_per_atom": 174, "magnetic_order": "none"}, "notes_on_the_results": {"notes": ["By Löwdin's projections, Sn's valence shell holds 0.86 s and 1.50 p electrons, of which the p orbital along the axis of Vzz holds 0.52 electrons, and the two across it 0.49 each on average. These counts move charge from anions to cations, so they compare only between sites with like neighbours, and to about 0.03 electron. In our tests an imbalance of under 0.2 electron followed the gradient poorly. In a few test crystals an s electron was worth about +3.6 mm/s of shift, and a p electron −0.4.", "The remaining notes are on the crystal's structure and ground state.", "The crystal lies 174 meV per atom above another structure of this formula, a measured one (COD 1538370) in space group Pm-3m."]}, "run_times": {"this_property": ["r²SCAN single point with electric field gradients (20 atoms, 112 k-points): 30 s on 4 vCPUs (Intel Xeon).", "r²SCAN single point (20 atoms, 112 k-points): 51 s on 4 vCPUs (Intel Xeon).", "Together these used 5.4 vCPU-minutes."]}}